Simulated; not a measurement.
{"reaction": "[Mn(H₃SiO₄)(H₂O)₅]⁺ + H₃SiO₄⁻ ⇌ [Mn(H₃SiO₄)₂(H₂O)₄] + H₂O", "what": "Binding of H₃SiO₄⁻, to give Mn(II) with 2 × silicate, at a net charge of 0", "ligand": {"name": "silicate", "as_a_neutral_molecule": "H₄SiO₄", "SMILES_without_its_movable_protons,_and_with_its_donors_numbered": "[O-:1][Si]([O-:2])([O-:3])[O-:4]"}, "about": "An equilibrium in water at 25 °C and infinite dilution, of the sort that decides what wet etches, cleans and polishes dissolve and keep in solution. A complex here has one central atom, and is given in its lowest form found, with whatever number of bound waters that has. Ions and ligands are crossed to fill series, so many of these species would really precipitate, polymerise or react further, or form too slowly to be seen, and none of that is considered.", "series": ["Binding of H₃SiO₄⁻, to give M(II) with 2 × silicate, at a net charge of 0", "Binding of L, with a charge of −1, to give Mn(II) with 2 × L, at a net charge of 0", "Binding of H₃SiO₄⁻, to give Mn(II) with n × silicate, at a net charge of +2 − n"], "method": {"solvent": "There are two models of the water, both inside a continuum. The fuller one gives each solute 12 explicit outer waters, beyond any that are bound to its centre. The other has no outer waters. The continuum has no hydrogen bonds, and hydrates small or highly charged ions too weakly, so without outer waters a reaction that neutralises charge is often too favourable by many powers of ten.", "structures": "The learned potential OrbMol-v2, with a cheap continuum and corrections from DFT, searched the number of bound waters, the donors, the protons' places, the shape and the conformation. The lowest forms were then relaxed in B3LYP-D4 by PySCF, in C-PCM water with SMD's radii, with def2-SVP on H to F, def2-TZVP on heavier atoms (less the main groups' f functions), and diffuse functions on N, chalcogens and halogens. They were ranked by their free energy in ωB97M-V, the main method, less 8 kJ/mol for each bound water, which is our estimate of its gain from outer waters. The lowest was given outer waters, as were any close second and any likely form with one or two more bound waters, which may last only among outer ones. The lowest of those was then taken, by that method and the potential's vibrations, or by DFT's own where those were in doubt. It's used in every method. The model with no outer waters uses the form from which that cluster was begun, which needn't be its own lowest. Except under its clusters, a species is described below as it is with no outer waters.", "outer_waters": "The learned potential searched about 250 arrangements of the outer waters on that form, and B3LYP-D4 relaxed the whole of the likeliest cluster in which the solute keeps its protons and ligands. Its vibrations are from one-sided differences of DFT's forces, less the potential's estimate of their anharmonic error. A solute X has the chemical potential of X(H₂O)₁₂, less that of (H₂O)₁₂ at a twelfth of the liquid's concentration. One minimum so stands for the liquid's many arrangements. Bound waters may come off as it relaxes, which leaves more than 12 outer ones, and those further ones are subtracted at water's own chemical potential. The solute's conformation isn't searched again among the waters, so it may keep an inner hydrogen bond that they would really open. A free ligand, or an ion with only water's ligands, usually has the mean of two or three independent searches. Any CCSD(T) value with outer waters is ωB97M-V's, plus what CCSD(T) changes in the reaction without them, in which each proton is for this counted as H₃O⁺ less H₂O. There is none if a species has another form among the waters.", "free_energies": "All methods share the terms for nuclear motion: a rigid rotor with B3LYP-D4's unscaled harmonic vibrations, from differences of its forces, with Grimme's free-rotor entropy for modes under about 100 cm⁻¹. Small imaginary wavenumbers, which waters' nearly free turns often give, count as real. The terms include the spin's multiplicity and the symmetry number, which for a complex and its clusters is that of its donors on the nearest ideal polyhedron, halved if it's chiral and its ligand isn't. A linear complex has the whole molecule's, if that is larger. Other forms, conformers and orbital degeneracy aren't counted. Solutes are at 1 mol/L, and water is the pure liquid.", "energies": "Final energies are single points by PySCF, in the def2-TZVPD basis with density fitting, in SMD's continuum of water at 25 °C, with SMD18's radii for Br and I and at least 2 Å for each metal. Elements past Kr have def2's scalar-relativistic core potentials, and there is no other relativity, no spin–orbit coupling and no counterpoise correction. The second continuum is C-PCM, with 1.2 times the van der Waals radii (1.32 Å for H, and at least 2.4 Å for metals) and no surface tensions. The values in a vacuum are on the same structures. There most ions with two or more negative charges don't bind their last electrons, which only the basis holds in. Open shells are unrestricted. Several fillings of the centre's open shell were tried where its levels lie close.", "water": "With outer waters, a water molecule's chemical potential is the step from (H₂O)₁₂ to (H₂O)₁₃, by the means of about 16 searches of each. Without them, it's that of one molecule in the continuum, at 55.34 mol/L.", "properties": "Charges, spins and Wiberg's bond orders are of ωB97M-V's orbitals in SMD, in intrinsic atomic orbitals that are built on the free atoms' Hartree–Fock orbitals. The frontier levels are that calculation's too, where the lowest empty one is often a diffuse state, and the dipole is about the centre of mass.", "tests": "Of 464 species that were searched again with twice the starts, 13 came out over 14 kJ/mol lower with outer waters, which is 2.5 powers of ten in a constant, and 13 as much higher. The largest fall was 25 kJ/mol. Of 925 searches of outer waters on ions that had several, 1 ended over 25 kJ/mol above their middle one, or the lower of two. Such a stray is left out, but wouldn't be noticed in a complex with a ligand, which nearly always has only one. In 189 reactions with no outer waters, ωB97M-V/def2-QZVPPD was 2.9 kJ/mol from the main method on average (4.2% of their free energies' mean size). In 189 reactions with no outer waters, ωB97M-V by Psi4 was 0.9 kJ/mol from the main method on average (1.3% of their free energies' mean size).", "runs": "The runs below include those on rival forms, whose warnings needn't apply to the forms that are used."}, "results": [{"model": "with 12 outer waters", "equation": "[Mn(H₃SiO₄)(H₂O)₅]⁺ + H₃SiO₄⁻ ⇌ [Mn(H₃SiO₄)₂(H₂O)₄] + H₂O", "known_error": "Against 553 binding constants that were measured, or follow from measured constants, ωB97M-V's values with 12 outer waters were 2.5 powers of ten off on average (50% of their mean size), with a mean error of +1.8. The other methods' average misses were: PBE0-D3(BJ) 3.3, r²SCAN-D4 2.9, CCSD(T) 2.5 (on 131). Between like-charged cases that differ only in the ion or the ligand, the 2741 changes were off by 67% of their measured mean size, and 92% of the 1754 of a power of ten or more had the right sign. Within one oxidation state, the 2708 changes were off by 67% of their measured mean size, and 92% of the 1736 of a power of ten or more had the right sign. The check of ωB97M-V, whose marks were 2 powers of ten, 50% and 85%, was missed. For the 270 with a ligand that we class, like this one, as binding by one donor, the mean error was +0.3, with a standard deviation of 1.9. For the 47 with this case's charges, the mean error was +0.0, with a standard deviation of 2.1. For the 22 with this ion, the mean error was +1.9, with a standard deviation of 3.3. For the 5 with this ligand, the mean error was −0.6, with a standard deviation of 1.7.", "scatter": "Independent searches of one solute's outer waters scatter by about 6 kJ/mol, which here is a standard deviation of about 1.5 in the value.", "log₁₀ K of binding": {"ωB97M-V": 2.2, "PBE0-D3(BJ)": 1.6, "r²SCAN-D4": 1.1}, "agreement": "The 3 methods agree in sign, and span 1.1, or 50% of ωB97M-V's value. They share the structures and the model of the water, whose errors aren't in that spread."}, {"model": "with no outer waters", "equation": "[Mn(H₃SiO₄)(H₂O)₅]⁺ + H₃SiO₄⁻ ⇌ [Mn(H₃SiO₄)₂(H₂O)₄] + H₂O", "known_error": "Against 553 binding constants that were measured, or follow from measured constants, ωB97M-V's values with no outer waters were 9.3 powers of ten off on average (185% of their mean size), with a mean error of +9.3. The other methods' average misses were: PBE0-D3(BJ) 10.0, r²SCAN-D4 10.1, LC-ωPBE-D3(BJ) 10.4, CCSD(T) 9.1 (on 188). Between like-charged cases that differ only in the ion or the ligand, the 2741 changes were off by 121% of their measured mean size, and 93% of the 1754 of a power of ten or more had the right sign. Within one oxidation state, the 2708 changes were off by 120% of their measured mean size, and 93% of the 1736 of a power of ten or more had the right sign. The check of ωB97M-V, whose marks were 2 powers of ten, 50% and 85%, was missed. For the 270 with a ligand that we class, like this one, as binding by one donor, the mean error was +6.9, with a standard deviation of 5.1. For the 47 with this case's charges, the mean error was +7.4, with a standard deviation of 4.2. For the 22 with this ion, the mean error was +7.7, with a standard deviation of 5.3. For the 5 with this ligand, the mean error was +8.7, with a standard deviation of 4.0.", "log₁₀ K of binding": {"ωB97M-V": 8.7, "PBE0-D3(BJ)": 9.4, "r²SCAN-D4": 9.7, "LC-ωPBE-D3(BJ)": 9.2}, "agreement": "The 4 methods agree in sign, and span 1.0, or 11% of ωB97M-V's value. They share the structures and the model of the water, whose errors aren't in that spread.", "in_another_continuum": {"ωB97M-V in C-PCM": 12.4}}], "free_energy's_parts_kJ_per_mol": {"ωB97M-V energy in a vacuum": -476.3, "ωB97M-V SMD solvation": 400.8, "B3LYP-D4 nuclear motion, with spin and symmetry": 25.9, "total with no outer waters": -49.5, "ωB97M-V change to the model with outer waters": 36.8, "total with 12 outer waters": -12.7}, "species": [{"species": "[Mn(H₃SiO₄)(H₂O)₅]⁺", "spin": "sextet", "spins_tried": ["sextet"], "ωB97M-V_⟨S²⟩": 8.752, "coordination_number": 6, "shape": "octahedral", "opposite_each_other": ["H₂O and H₂O", "H₂O and H₂O", "H₂O and O of H₃SiO₄"], "bonds_to_the_centre": [{"donor": "O of H₃SiO₄", "B3LYP-D4_lengths_Å": [2.051], "ωB97M-V_bond_orders": [0.26]}, {"donor": "H₂O", "B3LYP-D4_lengths_Å": [2.245, 2.245, 2.247, 2.268, 2.272], "ωB97M-V_bond_orders": [0.14, 0.14, 0.14, 0.14, 0.14]}], "ωB97M-V_charges_e": {"Mn": 1.45, "H₃SiO₄": -0.74, "H₂O, on average": 0.06}, "ωB97M-V_spin_on_the_centre": 4.79, "the_ligands'_movable_protons_are_on": {"O": 3}, "most_positive_proton": {"on": "O", "ωB97M-V_charge_e": 0.431, "B3LYP-D4_bond_length_Å": 0.971}, "ωB97M-V_levels_eV": {"highest filled": -9.048, "lowest empty": 0.375}, "ωB97M-V_dipole_D": 13.0, "ωB97M-V_SMD_solvation_energy_kJ_per_mol": -357.7, "B3LYP-D4_zero_point_energy_kJ_per_mol": 442.2, "symmetry_number": 4, "searched": {"relaxations by the learned potential": 660, "constitutions ranked by DFT": 52, "forms that DFT began to relax": 10}, "other_forms": [{"form": "[Mn(H₃SiO₄)(H₂O)₄]⁺", "spin": "sextet", "shape": "trigonal bipyramidal", "donors": {"O of H₃SiO₄": 1, "H₂O": 4}, "the_ligands'_movable_protons_are_on": {"O": 3}, "free_energy_above_it_with_no_outer_waters_kJ_per_mol": {"ωB97M-V": 5.8, "PBE0-D3(BJ)": 2.2, "r²SCAN-D4": 7.0, "LC-ωPBE-D3(BJ)": -0.1}}, {"form": "[Mn(H₃SiO₄)(H₂O)₆]⁺", "spin": "sextet", "shape": "pentagonal bipyramidal", "donors": {"O of H₃SiO₄": 1, "H₂O": 6}, "the_ligands'_movable_protons_are_on": {"O": 3}, "free_energy_above_it_with_no_outer_waters_kJ_per_mol": {"ωB97M-V": 25.3, "PBE0-D3(BJ)": 29.5, "r²SCAN-D4": 24.6, "LC-ωPBE-D3(BJ)": 31.1}}], "its_clusters_with_outer_waters": [{"hydrogen_bonds_given_to_the_outer_waters": 11, "hydrogen_bonds_taken_from_them": 7, "ωB97M-V_charge_on_them_e": 0.3, "B3LYP-D4_bonds_to_the_centre_Å": {"O of H₃SiO₄": [2.063], "H₂O": [2.254, 2.26, 2.272, 2.281, 2.283]}, "ωB97M-V_chemical_potential_less_that_with_no_outer_waters_kJ_per_mol": -12.1}]}, {"species": "H₃SiO₄⁻", "spin": "singlet", "the_ligands'_movable_protons_are_on": {"O": 3}, "most_positive_proton": {"on": "O", "ωB97M-V_charge_e": 0.409, "B3LYP-D4_bond_length_Å": 0.968}, "ωB97M-V_most_negative_donor's_charge_e": -1.24, "ωB97M-V_levels_eV": {"highest filled": -9.673, "lowest empty": 0.75}, "ωB97M-V_dipole_D": 2.56, "ωB97M-V_SMD_solvation_energy_kJ_per_mol": -328.1, "B3LYP-D4_zero_point_energy_kJ_per_mol": 118.1, "symmetry_number": 3, "searched": {"relaxations by the learned potential": 176, "constitutions ranked by DFT": 1, "forms that DFT began to relax": 5}, "its_clusters_with_outer_waters": [{"hydrogen_bonds_given_to_the_outer_waters": 3, "hydrogen_bonds_taken_from_them": 6, "ωB97M-V_charge_on_them_e": -0.26, "ωB97M-V_chemical_potential_less_that_with_no_outer_waters_kJ_per_mol": -28.3}, {"hydrogen_bonds_given_to_the_outer_waters": 3, "hydrogen_bonds_taken_from_them": 6, "ωB97M-V_charge_on_them_e": -0.26, "ωB97M-V_chemical_potential_less_that_with_no_outer_waters_kJ_per_mol": -24.0}, {"hydrogen_bonds_given_to_the_outer_waters": 3, "hydrogen_bonds_taken_from_them": 6, "ωB97M-V_charge_on_them_e": -0.25, "ωB97M-V_chemical_potential_less_that_with_no_outer_waters_kJ_per_mol": -29.5}]}, {"species": "[Mn(H₃SiO₄)₂(H₂O)₄]", "spin": "sextet", "spins_tried": ["sextet"], "ωB97M-V_⟨S²⟩": 8.752, "coordination_number": 6, "shape": "octahedral", "opposite_each_other": ["H₂O and H₂O", "H₂O and O of H₃SiO₄", "H₂O and O of H₃SiO₄"], "bonds_to_the_centre": [{"donor": "O of H₃SiO₄", "B3LYP-D4_lengths_Å": [2.075, 2.122], "ωB97M-V_bond_orders": [0.25, 0.21]}, {"donor": "H₂O", "B3LYP-D4_lengths_Å": [2.265, 2.265, 2.282, 2.382], "ωB97M-V_bond_orders": [0.14, 0.14, 0.13, 0.1]}], "ωB97M-V_charges_e": {"Mn": 1.44, "H₃SiO₄, on average": -0.83, "H₂O, on average": 0.05}, "ωB97M-V_spin_on_the_centre": 4.79, "the_ligands'_movable_protons_are_on": {"O": 6}, "most_positive_proton": {"on": "O", "ωB97M-V_charge_e": 0.429, "B3LYP-D4_bond_length_Å": 0.971}, "ωB97M-V_levels_eV": {"highest filled": -8.648, "lowest empty": 0.414}, "ωB97M-V_dipole_D": 18.65, "ωB97M-V_SMD_solvation_energy_kJ_per_mol": -254.1, "B3LYP-D4_zero_point_energy_kJ_per_mol": 505.2, "symmetry_number": 2, "searched": {"relaxations by the learned potential": 308, "constitutions ranked by DFT": 32, "forms that DFT began to relax": 9}, "other_forms": [{"form": "[Mn(H₃SiO₄)₂(H₂O)₃]", "spin": "sextet", "shape": "trigonal bipyramidal", "donors": {"O of H₃SiO₄": 2, "H₂O": 3}, "the_ligands'_movable_protons_are_on": {"O": 6}, "free_energy_above_it_with_no_outer_waters_kJ_per_mol": {"ωB97M-V": 1.2, "PBE0-D3(BJ)": -1.8, "r²SCAN-D4": 1.8, "LC-ωPBE-D3(BJ)": -4.3}}, {"form": "[Mn(H₃SiO₄)₂(H₂O)₂]", "spin": "sextet", "shape": "tetrahedral", "donors": {"O of H₃SiO₄": 2, "H₂O": 2}, "the_ligands'_movable_protons_are_on": {"O": 6}, "free_energy_above_it_with_no_outer_waters_kJ_per_mol": {"ωB97M-V": 13.8, "PBE0-D3(BJ)": 6.4, "r²SCAN-D4": 15.0, "LC-ωPBE-D3(BJ)": 1.9}}], "B3LYP-D4_harmonic_wavenumbers_cm⁻¹": "28 33 34 44 56 72 85 93 96 107 116 128 132 141 157 168 172 183 186 200 205 225 240 245 259 280 281 300 310 312 319 326 347 359 377 381 392 397 406 430 439 445 459 478 499 611 740 744 789 798 799 805 810 827 838 865 873 886 906 1017 1021 1049 1189 1571 1573 1583 1592 3206 3406 3420 3560 3755 3758 3803 3804 3808 3810 3814 3820 3833 3835", "B3LYP-D4_atoms_Å": "Mn 0.000 0.000 0.000; O 0.400 1.345 -1.528; Si 1.818 2.053 -1.618; O 3.082 1.005 -1.483; O 1.866 3.149 -0.346; O 2.162 2.858 -3.019; O 1.972 -0.754 0.215; Si 2.716 -1.009 1.592; O 2.912 0.346 2.519; O 1.793 -2.099 2.464; O 4.223 -1.630 1.348; O -2.128 0.798 0.210; O -0.709 -1.338 1.685; O -0.684 -1.644 -1.400; O 0.612 1.666 1.589; H 2.824 0.261 -0.869; H 2.705 3.601 -0.172; H 1.607 3.619 -3.245; H 2.146 0.955 2.440; H 2.005 -2.231 3.400; H 4.817 -1.719 2.108; H -2.380 1.415 -0.495; H -2.839 0.137 0.233; H 0.090 -1.717 2.125; H -1.214 -0.899 2.386; H -1.383 -2.228 -1.066; H -0.997 -1.343 -2.268; H -0.113 2.092 2.072; H 1.027 2.371 1.035", "its_clusters_with_outer_waters": [{"hydrogen_bonds_given_to_the_outer_waters": 11, "hydrogen_bonds_taken_from_them": 7, "ωB97M-V_charge_on_them_e": 0.24, "B3LYP-D4_bonds_to_the_centre_Å": {"O of H₃SiO₄": [2.069, 2.119], "H₂O": [2.257, 2.321, 2.323, 2.359]}, "ωB97M-V_chemical_potential_less_that_with_no_outer_waters_kJ_per_mol": -11.6}], "the_first_cluster's_B3LYP-D4_atoms_Å": "Mn 0.000 0.000 0.000; O 0.559 1.565 -1.233; Si 2.022 1.872 -1.780; O 3.044 0.597 -1.626; O 2.613 3.195 -0.980; O 2.043 2.214 -3.413; O 1.888 -0.946 0.182; Si 2.521 -1.333 1.587; O 2.695 -0.004 2.578; O 1.486 -2.395 2.342; O 4.016 -2.000 1.458; O -2.240 0.739 -0.072; O -0.927 -1.412 1.595; O -0.668 -1.450 -1.595; O 0.402 1.320 1.866; H 2.720 -0.055 -0.933; H 3.488 3.574 -1.256; H 1.321 2.828 -3.722; H 1.910 0.590 2.528; H 1.763 -2.746 3.227; H 4.467 -2.235 2.302; H -2.301 1.266 -0.899; H -2.766 -0.072 -0.228; H -0.167 -1.880 2.023; H -1.336 -0.840 2.274; H -1.532 -1.809 -1.301; H -0.846 -1.035 -2.476; H -0.429 1.340 2.388; H 0.641 2.262 1.659; O -0.067 3.748 -4.110; H -0.760 3.233 -3.628; H -0.298 3.667 -5.048; O 1.257 3.822 1.287; H 1.772 3.664 0.456; H 0.543 4.424 1.029; O -1.153 -0.248 -4.008; H -0.270 -0.146 -4.451; H -1.705 -0.751 -4.626; O 4.649 0.204 4.455; H 4.256 0.424 5.313; H 3.896 0.218 3.812; O 1.357 0.063 -4.998; H 1.417 0.346 -5.922; H 1.676 0.834 -4.471; O -1.645 2.089 -2.532; H -0.780 1.949 -2.036; H -1.665 1.312 -3.130; O 4.987 4.145 -1.879; H 5.023 5.113 -1.895; H 4.887 3.873 -2.826; O 4.980 -2.444 4.005; H 4.991 -1.492 4.288; H 5.840 -2.817 4.250; O 2.476 -3.371 4.679; H 3.417 -3.100 4.561; H 2.176 -2.904 5.473; O 4.461 3.140 -4.383; H 4.300 3.806 -5.068; H 3.565 2.810 -4.131; O -2.974 -1.988 -0.143; H -2.363 -2.046 0.624; H -3.648 -2.672 -0.016; O -2.166 0.848 2.724; H -2.846 1.215 3.309; H -2.467 1.014 1.806"}], "run_times": ["a search by a learned potential (OrbMol-v2, with a cheap continuum), with single points by B3LYP-D4 in C-PCM water in PySCF (27 atoms): 387 s on 16 vCPUs (AMD EPYC).", "relaxation of the likeliest forms by B3LYP-D4 in C-PCM water, in PySCF, 2 runs (27 to 29 atoms): 1,207 to 1,804 s each on 16 vCPUs (AMD EPYC).", "a search by a learned potential (OrbMol-v2, with a cheap continuum), with single points and forces by B3LYP-D4 in C-PCM water in PySCF, 3 runs (27 to 29 atoms): 358 to 1,844 s each on 16 vCPUs (AMD EPYC).", "relaxation of the likeliest forms by B3LYP-D4 in C-PCM water, in PySCF (21 atoms): 261 s on 8 vCPUs (AMD EPYC).", "a search by a learned potential (OrbMol-v2, with a cheap continuum), with single points by B3LYP-D4 in C-PCM water in PySCF, 2 runs (3 to 8 atoms): 18 to 67 s each on 8 vCPUs (AMD EPYC).", "relaxation of the likeliest forms by B3LYP-D4 in C-PCM water, in PySCF, 2 runs (3 to 8 atoms): 17 to 177 s each on 4 vCPUs (AMD EPYC).", "vibrations by B3LYP-D4 in C-PCM water, in PySCF, 2 runs (3 to 8 atoms): 5 to 91 s each on 4 vCPUs (AMD EPYC).", "def2-TZVPD single points in PySCF, in four functionals in SMD water, and in ωB97M-V also in C-PCM and a vacuum, 7 runs (3 to 24 atoms): 11 to 1,430 s each on 4 vCPUs (AMD EPYC).", "def2-TZVPD single points in PySCF, in four functionals in SMD water, and in ωB97M-V also in C-PCM and a vacuum, 5 runs (23 to 29 atoms): 834 to 1,628 s each on 8 vCPUs (AMD EPYC, Intel Xeon).", "vibrations by B3LYP-D4 in C-PCM water, in PySCF, 3 runs (21 to 24 atoms): 584 to 1,175 s each on 16 vCPUs (AMD EPYC).", "vibrations by B3LYP-D4 in C-PCM water, in PySCF, 3 runs (26 to 29 atoms): 733 to 1,099 s each on 32 vCPUs (AMD EPYC).", "a search of outer waters by a learned potential (OrbMol-v2, with a cheap continuum), 5 runs (44 to 65 atoms): 609 to 1,334 s each on 32 vCPUs (AMD EPYC).", "relaxation with outer waters by B3LYP-D4 in C-PCM water, in PySCF, 2 runs (60 to 65 atoms): 1,102 to 1,135 s each on 32 vCPUs (AMD EPYC, Intel Xeon).", "vibrations with outer waters by B3LYP-D4 in C-PCM water, in PySCF, 15 runs (44 to 65 atoms): 1,371 to 3,560 s each on 32 vCPUs (AMD EPYC, Intel Xeon).", "def2-TZVPD single points in PySCF, in three functionals in SMD water, 2 runs (60 to 65 atoms): 1,481 to 2,414 s each on 32 vCPUs (AMD EPYC, Intel Xeon).", "relaxation with outer waters by B3LYP-D4 in C-PCM water, in PySCF, 3 runs (44 atoms): 348 to 768 s each on 16 vCPUs (AMD EPYC, Intel Xeon).", "def2-TZVPD single points in PySCF, in three functionals in SMD water, 3 runs (44 atoms): 546 to 598 s each on 16 vCPUs (AMD EPYC, Intel Xeon)."]}